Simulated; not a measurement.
{"formula": "Y6Zn5Al", "space_group": "Cmmm", "property": "electric field gradients and quadrupole couplings", "method": {"name": "r²SCAN", "program": "dft", "known_error": "In our tests on 74 crystals, 83 quadrupole couplings of various elements lay typically 10% from the measured ones, and within 25% four times in five, though small ones can be far off."}, "notes": ["The gradients are for atoms at rest. Vzz is the tensor's principal value of largest size. A coupling is the size of eQVzz/h, for the isotope's tabulated quadrupole moment Q (Stone, IAEA, INDC(NDS)-0833, 2021). A site's number counts its element's sites in the structure's order."], "caution": "Some of these results are doubtful; see the notes after them.", "structure": {"cell": {"a": 5.047, "b": 15.161, "c": 7.161}, "sites": [["Y", "4k", 0, 0, 0.2461], ["Y", "8n", 0, 0.3318, 0.2486], ["Zn", "2b", 0.5, 0, 0], ["Zn", "4i", 0, 0.1652, 0], ["Zn", "4j", 0, 0.1642, 0.5], ["Al", "2c", 0.5, 0, 0.5]], "relaxed_in": "r²SCAN", "starting_structure": "a calculated one from the Alexandria database"}, "values": {"sites": {"Y1": {"Vzz_1e21_V_per_m2": -0.47, "asymmetry": 0.64}, "Y2": {"Vzz_1e21_V_per_m2": null}, "Zn1": {"Vzz_1e21_V_per_m2": 1.04, "asymmetry": 0.13, "isotope": "67Zn", "quadrupole_coupling_size_MHz": 3.07, "highest_NQR_line_MHz": 0.917}, "Zn2": {"Vzz_1e21_V_per_m2": null}, "Zn3": {"Vzz_1e21_V_per_m2": -0.46, "asymmetry": 0.12, "isotope": "67Zn", "quadrupole_coupling_size_MHz": 1.36, "highest_NQR_line_MHz": 0.408}, "Al": {"Vzz_1e21_V_per_m2": -0.36, "asymmetry": 0.2, "Vzz_axis": "along c", "isotope": "27Al", "quadrupole_coupling_size_MHz": 1.27, "highest_NQR_line_MHz": 0.378}}}, "ground_state": {"method": "r²SCAN", "program": "dft", "energy_above_hull_meV_per_atom": 4, "magnetic_order": "none"}, "notes_on_the_results": {"notes": ["In 10²¹ V/m², Vzz comes out as −0.4 (asymmetry 0.84) at Y2 and −0.16 (asymmetry 0.80) at Zn2. That isn't given as a value, since it changes much with the k-points.", "By Löwdin's projections, Al's p orbital along the axis of Vzz holds 0.95 electrons, and the two across it 0.95 each on average. These counts move charge from anions to cations, so they compare only between sites with like neighbours, and to about 0.03 electron. In our tests an imbalance of under 0.2 electron followed the gradient poorly.", "At Y1, Zn1 and Zn3, a coarser mesh of k-points may change the gradient by up to a quarter, or by 0.04 × 10²¹ V/m² where it is small.", "Where the asymmetry is near 1, Vzz's sign and axis say little."]}, "run_times": {"this_property": ["r²SCAN single point with electric field gradients, 2 runs (12 atoms): 12 s (320 k-points) and 14 s (648 k-points) on 16 vCPUs (AMD EPYC).", "r²SCAN single point (12 atoms, 320 k-points): 13 s on 16 vCPUs (AMD EPYC).", "Together these used 10 vCPU-minutes."]}}